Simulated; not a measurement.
{"formula": "Ba6Si2O", "space_group": "P2_1/c", "property": "surface energy and band edges", "of": {"face": "(0 0 1)", "terminations": ["O, with 2 Ba at 0.60 Å beneath it as cut", "2 Ba, with Ba at 2.02 Å beneath it as cut"]}, "method": {"name": "r²SCAN on a slab, with HSE06 for the band edges that are marked so", "program": "dft", "known_error": "In our tests on ten faces, ionisation energies were on average 0.4 eV off in HSE06 and 0.8 in r²SCAN, and up to 1.1 and 1.7 too low (MgO), and seven faces' affinities 0.3 and 0.4 eV off on average, and up to 0.9 and 1.2; the surface energy is untested."}, "notes": ["The band edges given are the crystal's own.", "The surface stress is rough: in our test on one face of a metal, it went from 0.8 to 1.9 N/m with the mesh and the thickness.", "The cut breaks 4.9 Ba–O (2.72 to 2.88 Å) bonds per nm², besides 6.5 Ba–Si (3.85 to 3.86 Å) contacts, for the two new faces together.", "The slab's two sides differ, so its energy and stress are their means, and any pair of numbers is in the order of the terminations.", "The slab is bare and stoichiometric. A learned potential (PET-OMat) chose its cut and starting positions, from which r²SCAN relaxed it, with its middle held. A reconstruction may have been missed."], "caution": "Some of these results are doubtful; see the notes after them.", "values": {"mean_surface_energy_J_per_m2": 0.43, "ionisation_energy_eV": [2.01, 2.25], "electron_affinity_eV": [1.87, 2.1], "ionisation_energy_hse06_eV": [2.07, 2.4], "electron_affinity_hse06_eV": [1.75, 2.07], "work_function_eV": [1.99, 2.22], "mean_tensile_surface_stress_averaged_over_directions_N_per_m": 0.0, "outer_atoms_move_out_from_slab_middle_A": [{"O": -0.47}, {"Ba": -0.08}]}, "structure": {"cell": {"a": 7.584, "b": 8.145, "c": 13.327, "beta": 124.56}, "sites": [["Ba", "4e", 0.1269, 0.1999, 0.4437], ["Ba", "4e", 0.2406, 0.6788, 0.4472], ["Ba", "4e", 0.3412, 0.0317, 0.2386], ["Si", "4e", 0.2249, 0.0735, 0.7498], ["O", "2a", 0, 0, 0]], "relaxed_in": "r²SCAN", "starting_structure": "a calculated one from the Alexandria database", "slab": {"atoms": 36, "thickness_A": 21.9, "surface_cell": {"a": 7.58, "b": 8.14, "gamma": 90.0}}}, "ground_state": {"method": "r²SCAN", "program": "dft", "energy_above_hull_meV_per_atom": null, "magnetic_order": "none"}, "notes_on_the_results": {"notes": ["The slab has no gap, because its faces have states of their own or charge passes between them. Moments or a larger reconstruction could open a gap and lower the energy.", "HSE06 was run on a mesh that is coarse for a slab with no gap, so its band edges are less sure.", "Another cut of this face gives 0.42 J/m².", "The remaining notes are on the crystal's structure and ground state.", "In r²SCAN, a gap as narrow as this crystal's is often half the real one, or less."]}, "run_times": {"this_property": ["The learned potential PET-OMat, first guess at the structure, which DFT may not use (18 atoms): 11 s on 4 vCPUs (AMD EPYC).", "The learned potential PET-OMat, screening and relaxations of candidate slabs, 3 runs (at most 128 atoms): from 37 s (1 face) to 9.3 min (13 faces) on 16 vCPUs, summing to 12 min.", "r²SCAN relaxation in a fixed cell, 10 runs (cell with vacuum): from 28 s (18 atoms, 25 k-points, 6 steps) to 2.5 min (36 atoms, 25 k-points, 5 steps) on 16 vCPUs, summing to 15 min.", "r²SCAN single point, 17 runs: from 7 s (18 atoms, 4×4×4 k-mesh) to 3.2 min (72 atoms, 28 k-points, cell with vacuum) on 16 vCPUs, summing to 19 min.", "r²SCAN single point, 2 runs (cell with vacuum): 43 s (18 atoms, 9 k-points) and 58 s (36 atoms, 4 k-points) on 4 vCPUs (Intel Xeon).", "r²SCAN single point with band energies, 4 runs (cell with vacuum): from 3.2 min (36 atoms, 56 k-points, bands at 20 k-points) to 6.6 min (72 atoms, 28 k-points, bands at 17 k-points) on 16 vCPUs (Intel Xeon), summing to 17 min.", "r²SCAN single point with band energies, 2 runs (18 atoms, bands at 1 k-point): 35 s (24 k-points) and 41 s (36 k-points) on 4 vCPUs (Intel Xeon).", "HSE06 single point with band energies (18 atoms, 18 k-points, bands at 4 k-points): 27 s on 32 vCPUs (Intel Xeon).", "HSE06 single point with band energies, 2 runs (18 atoms, 18 k-points, bands at 7 k-points): 33 to 35 s each on 32 vCPUs (AMD EPYC).", "HSE06 single point, 4 runs (cell with vacuum): from 28 s (18 atoms, 9 k-points) to 3.0 min (36 atoms, 6 k-points) on 16 vCPUs, summing to 7.3 min.", "Together these used 20 vCPU-hours.", "These runs were for 4 cuts of its faces together."]}}